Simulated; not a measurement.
{"formula": "RuTa3Se8", "space_group": "Imm2", "property": "electric field gradients and quadrupole couplings", "method": {"name": "r²SCAN+rVV10", "program": "dft", "known_error": "In our tests on 74 crystals, none a known magnet or with a U, 83 quadrupole couplings lay typically 10% from the measured ones, but small ones can be far off, and in four salts with nearly degenerate d orbitals Fe's Mössbauer splittings were mostly 1.6 to 3 times too large."}, "notes": ["The gradients are for atoms at rest. Vzz is the tensor's principal value of largest size. A coupling is the size of eQVzz/h, for the isotope's tabulated quadrupole moment Q (Stone, IAEA, INDC(NDS)-0833, 2021). A site's number counts its element's sites in the structure's order.", "Spin–orbit coupling is left out, which can move the gradients at and beside Ta. In our tests it moved some heavy elements' by next to nothing, and Bi's in Bi₂Se₃ by over half.", "The remaining notes are on the crystal's structure and ground state.", "The magnetic orders were compared without spin–orbit coupling, which is strong on Ta, and can change which is lowest.", "r²SCAN+rVV10 can give a metal moments that are too large, or that the real one lacks, and can choose the wrong order."], "values": {"sites": {"Ru": {"Vzz_1e21_V_per_m2": -2.74, "asymmetry": 0.76, "Vzz_axis": "along b", "isotope": "101Ru", "quadrupole_coupling_size_MHz": 30.5, "highest_NQR_line_MHz": 8.39}, "Ta1": {"Vzz_1e21_V_per_m2": -23.9, "asymmetry": 0.3, "isotope": "181Ta", "quadrupole_coupling_size_MHz": 1832, "highest_NQR_line_MHz": 389}, "Ta2": {"Vzz_1e21_V_per_m2": -17.1, "asymmetry": 0.18, "isotope": "181Ta", "quadrupole_coupling_size_MHz": 1307, "highest_NQR_line_MHz": 279}, "Se1": {"Vzz_1e21_V_per_m2": 16.1, "asymmetry": 0.62}, "Se2": {"Vzz_1e21_V_per_m2": -4.53, "asymmetry": 0.16}, "Se3": {"Vzz_1e21_V_per_m2": -5.36, "asymmetry": 0.2}, "Se4": {"Vzz_1e21_V_per_m2": -22.0, "asymmetry": 0.48}}}, "structure": {"cell": {"a": 3.459, "b": 25.609, "c": 5.857}, "sites": [["Ru", "2a", 0, 0, 0], ["Ta", "2b", 0, 0.5, 0.0115], ["Ta", "4d", 0, 0.2503, 0.993], ["Se", "4d", 0, 0.0647, 0.6769], ["Se", "4d", 0, 0.1842, 0.3269], ["Se", "4d", 0, 0.3148, 0.3286], ["Se", "4d", 0, 0.4394, 0.663]], "relaxed_in": "r²SCAN+rVV10", "starting_structure": "a calculated one, made by putting other elements into a structure from the Materials Project or the Crystallography Open Database and relaxing it with the learned potential PET-OMat"}, "ground_state": {"method": "r²SCAN+rVV10", "program": "dft", "energy_above_hull_meV_per_atom": 24, "magnetic_order": "antiferromagnetic"}, "notes_on_the_results": {"notes": ["By Löwdin's projections, Ru's d orbitals hold 7.22 electrons, and dxy + dx²−y² − (dxz + dyz)/2 − dz² is +0.12, with z along the axis of Vzz. These counts move charge from anions to cations, so they compare only between sites with like neighbours, and to about 0.03 electron. A positive imbalance makes Vzz more positive, but uneven p orbitals, which aren't counted, often outweigh it.", "At Ta1, Ta2, Se1, Se2, Se3 and Se4, a coarser mesh of k-points may change the gradient by up to a quarter, or by 0.04 × 10²¹ V/m² where it is small.", "The gradients are those of the magnetic state, whose order, uneven filling of the orbitals or slight distortion can give a site a gradient or an asymmetry that the structure's symmetry forbids. Where it makes a site's atoms differ, the largest is given. Vzz runs from −17.1 to −15.9 at Ta2, from −4.53 to −4.37 at Se2 and from −5.36 to −5.04 at Se3. An NQR line leaves out the hyperfine field of that order, which would split it.", "The remaining notes are on the crystal's structure and ground state.", "Spin–orbit coupling takes the ground state's density of states at the Fermi level from 0.30 to 0.21 per eV per atom."]}, "run_times": {"this_property": ["r²SCAN+rVV10 single point with electric field gradients, 2 runs (24 atoms, spin-polarised): 2.6 min (192 k-points) and 11 min (400 k-points) on 16 vCPUs (AMD EPYC).", "r²SCAN+rVV10 single point (24 atoms, 196 k-points, spin-polarised): 3.7 min on 16 vCPUs (AMD EPYC).", "Together these used 4.7 vCPU-hours."]}}